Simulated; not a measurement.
{"formula": "CuInZrSe2S", "space_group": "Cmcm", "property": "effective masses", "method": {"name": "r²SCAN without spin–orbit coupling or phonons, as the bare bands' conductivity masses, averaged over each edge's carriers at 300 K", "program": "The DFT code and BoltzTraP2 26.3.1"}, "notes": ["A carrier's mass is the harmonic mean over directions.", "The distance to the next band is the least at one k-point, among the states within 0.1 eV of the edge.", "The remaining notes are on the crystal's structure and ground state.", "r²SCAN puts Cu's and Ag's filled d levels too high, so such a compound's gap is typically 0.6 to 1.1 eV too narrow, and can close."], "caution": "Some of these results are doubtful; see the notes after them.", "values": {"electron_mass_mₑ": 0.56, "electron_masses_by_direction_mₑ": {"along a": 0.27, "along c": 0.91, "along b": 1.9}, "electron_density_of_states_mass_mₑ": 0.73, "effective_density_of_conduction_states_at_300_K_per_cm3": 1.6e+19, "conduction_bottom_at": "Γ", "distance_to_the_next_conduction_band_eV": 0.06, "hole_mass_mₑ": 0.29, "hole_masses_by_direction_mₑ": {"along b": 0.18, "along c": 0.32, "along a": 0.63}, "hole_density_of_states_mass_mₑ": 0.3, "effective_density_of_valence_states_at_300_K_per_cm3": 4.2e+18, "valence_top_at": "Γ", "distance_to_the_next_valence_band_eV": 0.21}, "structure": {"cell": {"a": 3.806, "b": 14.279, "c": 9.879}, "sites": [["Cu", "4c", 0, 0.4661, 0.25], ["In", "4c", 0, 0.7334, 0.25], ["Zr", "4a", 0, 0, 0], ["Se", "8f", 0, 0.3688, 0.0506], ["S", "4c", 0, 0.0593, 0.25]], "relaxed_in": "r²SCAN", "starting_structure": "a calculated one from the Open Quantum Materials Database"}, "ground_state": {"method": "r²SCAN", "program": "dft", "energy_above_hull_meV_per_atom": 48, "magnetic_order": "none"}, "notes_on_the_results": {"notes": ["The gap of these bands, 0.42 eV, is well under HSE06's with spin–orbit coupling, 0.78, so a light band's mass is probably too light."], "on_the_method": {"known_error": "These bands' gap is far from HSE06's, which our tests don't cover, and a light band's mass can then be off by a factor of two or more."}}, "run_times": {"this_property": ["r²SCAN single point with band energies, 6 runs (12 atoms, 96 k-points): from 11 s (bands at 78 k-points) to 32 s (bands at 247 k-points) on 16 vCPUs (AMD EPYC), summing to 2.0 min.", "BoltzTraP2, band interpolation and Boltzmann transport (12 atoms, 5 bands, 523 irreducible k-points): 23 s on 4 vCPUs (AMD EPYC).", "Together these used 34 vCPU-minutes."]}}